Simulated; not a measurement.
{"formula": "CePd2Si2", "space_group": "I4/mmm", "property": "dilute substitutional solute", "of": {"solute": "Ca"}, "method": {"name": "r²SCAN supercell, relaxed in a fixed cell and corrected for its strain", "program": "dft", "known_error": "In pure non-magnetic metals, plain r²SCAN missed 22 measured heats of solution by 0.13 eV on average and up to 0.5, 32 changes of volume by 0.6 Å³ and up to 3.8, with transition metals' the worst, and 18 bindings with a vacancy by 0.07 eV and up to 0.2, and all three heats at saturation were 0.3 to 0.7 eV too high; no compound was checked; no magnet was checked in this functional."}, "notes": ["One atom of Ca took the place of one of Ce or Pd or Si in an antiferromagnetic supercell of 60 atoms that repeats every 9.9 Å, and the atoms were relaxed in the fixed cell. Each of three unlike sites was calculated.", "The remaining notes are on the crystal's structure and ground state.", "r²SCAN leaves the 4f electron of trivalent Ce at the Fermi level, which can make an insulator a metal. A partly filled 4f shell has several states in r²SCAN, and a calculation can end in one that is up to 0.1 eV per atom above the lowest.", "r²SCAN can give a metal moments that are too large, or that the real one lacks, and can choose the wrong order."], "caution": "Some of these results are doubtful; see the notes after them.", "structure": {"cell": {"a": 4.232, "c": 9.909}, "sites": [["Ce", "2a", 0, 0, 0], ["Pd", "4d", 0, 0.5, 0.25], ["Si", "4e", 0, 0, 0.3809]], "relaxed_in": "r²SCAN", "starting_structure": "a calculated one from the Materials Project"}, "values": {"replaces": "Ce", "heat_of_solution_from_its_element_eV": -1.86, "chemical_potential_of_the_replaced_atom_for_that_heat_from_its_element_eV": -2.6, "heat_of_solution_at_saturation_eV": 0.11, "change_of_volume_Å3_per_solute_atom": -1.8}, "ground_state": {"method": "r²SCAN", "program": "dft", "energy_above_hull_meV_per_atom": 0, "magnetic_order": "antiferromagnetic"}, "notes_on_the_results": {"notes": ["Those differ slightly, which adds to the error of any difference between the runs, and can by itself fail a check.", "Its heat of solution on Ce is −1.86 eV, counted from fcc Ca (space group Fm-3m), so dissolving it gives off heat. That is for the growth of the host that favours the solute most, with a chemical potential, counted from the element at 0 K, of −2.60 eV for Ce, in equilibrium with solid Ce₂Pd₃Si₅ from the Materials Project and solid Pd₂Si from the Materials Project. The heat would be 0.76 eV on Pd and 0.98 eV on Si, in the growth that favours each. So those differences needn't be site preferences. The Ca prefers the site of Ce to that of Pd by 2.81 eV where the host is grown poorest in Ce, the site of Ce to that of Pd by 1.86 eV where it is poorest in Pd, and the site of Ce to that of Si by 1.25 eV where it is poorest in Si. At saturation the heat on Ce is 0.11 eV, with chemical potentials, counted from the elements at 0 K, of −0.99 eV for Ca and −1.63 eV for Ce, in equilibrium with solid CaPd₂Si₂ from the Materials Project. The higher the heat at saturation, the less dissolves.", "With the Ca on Ce, relaxing moves the nearest atoms: 10 Si by 0.01 Å outwards; 8 Pd by 0.02 Å inwards. The Ca stays on the site, and as nearest neighbours has 10 Si at 3.23 to 3.77 Å and 8 Pd at 3.24 Å. By the cell's stress and the host's bulk modulus, each atom of Ca would shrink the crystal by 1.8 Å³, or 10% of a mean atom's volume. The Ca itself has next to no moment. The cell has a net moment of 0.90 μB.", "On Pd the Ca would change the volume by +14.8 Å³, and has 4 Si at 2.72 Å and 4 Pd at 2.97 to 3.01 Å. On Si it would change the volume by +21.6 Å³, and has 4 Pd at 2.71 Å and 1 Si at 2.88 Å.", "No site between the atoms was calculated. Each cell was relaxed again after the Ca had been pushed 0.3 Å off its place, so that no symmetry could hold it. That gained no more than 0.02 eV. A lower form may still have been missed. Zero-point motion and the entropy of vibrations are left out.", "The remaining notes are on the crystal's structure and ground state.", "Learned potentials relaxed some other structures of this formula and put them higher, and DFT didn't calculate them, so one may still be lower."]}, "run_times": {"this_property": ["Choice of a supercell: 2 s on 16 vCPUs (AMD EPYC).", "r²SCAN single point, 7 runs (spin-polarised): from 19 s (10 atoms, 864 k-points) to 23 min (60 atoms, 144 k-points) on 16 vCPUs, summing to 38 min.", "r²SCAN relaxation in a fixed cell, 9 runs (60 atoms, 3×3×3 k-mesh, spin-polarised): from 40 s (4 steps) to 6.3 min (5 steps) on 16 vCPUs, summing to 30 min.", "r²SCAN relaxation in a fixed cell, with its SCF unconverged (60 atoms, 3×3×3 k-mesh, spin-polarised): 15 min on 16 vCPUs (AMD EPYC).", "r²SCAN relaxation in a fixed cell (60 atoms, 3×3×3 k-mesh, spin-polarised, 7 steps): 2.2 h on 32 vCPUs (Intel Xeon).", "Together these used 92 vCPU-hours.", "Its runs, timed or not, include those on the perfect crystal, but not any shared ones behind its elements' energies and its competing phases."]}}